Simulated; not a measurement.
{"formula": "KH3P2O6", "space_group": "P2_1/c", "property": "elastic stiffness", "method": {"name": "r²SCAN, from the stresses under strains of about 1% with the atoms relaxed, at 0 K", "program": "dft", "known_error": "In our tests of r²SCAN on semiconductors and insulators without moments, the bulk modulus was typically 6% from the measured one (167 crystals), and the shear modulus 4%, mostly too high (57)."}, "notes": ["The constants are the independent ones, in Voigt's notation, with x along a and y in the plane of a and b.", "The first three moduli are a polycrystal's, as Hill's means of Reuss's and Voigt's bounds, and they give the sound speeds and the Debye temperature. The hydrostatic bulk modulus is a single crystal's, in the limit of zero pressure. The minimum conductivity is Cahill's estimate of what vibrations alone would carry in the same solid fully disordered, at high temperature, and isn't the crystal's.", "An elastically stable crystal can still have unstable vibrations.", "The remaining notes are on the crystal's structure and ground state.", "The gap in r²SCAN is typically 20 to 30% too narrow, by our tests."], "values": {"bulk_modulus_GPa": 25.7, "shear_modulus_GPa": 11.3, "young_modulus_GPa": 29.6, "poisson_ratio": 0.31, "elastically_stable": true, "elastic_constants_GPa": {"C11": 34.8, "C12": 19.2, "C13": 17.8, "C22": 54.8, "C23": 9.1, "C33": 52.1, "C44": 8.2, "C55": 9.1, "C66": 11.9, "C15": 2.0, "C25": 0.9, "C35": 0.6, "C46": 2.3}, "density_g_per_cm3": 2.18, "hydrostatic_bulk_modulus_GPa": 25.4, "bulk_modulus_bounds_GPa": [25.4, 26.0], "shear_modulus_bounds_GPa": [10.5, 12.2], "universal_anisotropy_index": 0.86, "bulk_over_shear_modulus": 2.27, "young_moduli_along_x_y_z_GPa": [23.6, 44.2, 43.0], "linear_compressibilities_along_x_y_z_per_TPa": [17.5, 10.3, 11.5], "longitudinal_sound_speed_km_per_s": 4.33, "transverse_sound_speed_km_per_s": 2.28, "mean_sound_speed_km_per_s": 2.55, "debye_temperature_K": 325, "minimum_lattice_thermal_conductivity_W_per_m_K": 0.91}, "structure": {"cell": {"a": 7.022, "b": 11.076, "c": 10.256, "beta": 130.17}, "sites": [["K", "4e", 0.0786, 0.2449, 0.0048], ["H", "4e", 0.0682, 0.5763, 0.3439], ["H", "4e", 0.3361, 0.5106, 0.1673], ["H", "4e", 0.3634, 0.7166, 0.8876], ["P", "4e", 0.31, 0.5284, 0.9416], ["P", "4e", 0.4765, 0.585, 0.5422], ["O", "4e", 0.138, 0.0767, 0.3473], ["O", "4e", 0.2, 0.5811, 0.4736], ["O", "4e", 0.2447, 0.6376, 0.8251], ["O", "4e", 0.3203, 0.5773, 0.0889], ["O", "4e", 0.3489, 0.0892, 0.7656], ["O", "4e", 0.4917, 0.3155, 0.544]], "relaxed_in": "r²SCAN", "starting_structure": "a measured one from the Crystallography Open Database"}, "ground_state": {"method": "r²SCAN", "program": "dft", "energy_above_hull_meV_per_atom": 50, "magnetic_order": "none"}, "run_times": {"this_property": ["r²SCAN relaxation in a fixed cell for the elastic constants, 9 runs (48 atoms, 36 k-points): from 18 s (5 steps) to 4.3 min (9 steps) on 16 vCPUs, summing to 16 min."]}}